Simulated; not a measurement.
{"formula": "SrCaLa2", "space_group": "R3m", "property": "relaxed structure and formation energy", "method": {"name": "r²SCAN", "program": "dft", "known_error": "On alloys and other crystals with few anions or none in our tests, it missed measured formation enthalpies by 0.05 eV per atom and volumes by 1.5% on average. Its competing phases and elements may have used any of our builds. Put on one zero, their energies agreed within 0.13 meV per atom in nine of ten, but about one magnetic run in fifty ended in another state."}, "notes": ["A learned potential took the relaxation's first steps, and DFT finished it. No distortion of lower symmetry was looked for, except any that an order of spins or orbitals brings, so the crystal may be unstable against one.", "The hull is built from a list of measured and predicted phases of these elements, in the same method. Most of those were relaxed by a learned potential and then loosely by DFT, which in a few left the potential's cell as it was.", "The states at the Fermi level are averaged over about 0.1 eV.", "A label such as La1 counts that element's sites, in the structure's order.", "Our list of phases has no other structure of this formula, so none was compared.", "r²SCAN can give a metal moments that are too large, or that the real one lacks, and can choose the wrong order."], "caution": "Some of these results are doubtful; see the notes after them.", "structure": {"cell": {"a": 3.96, "c": 39.199}, "sites": [["Sr", "3a", 0, 0, 0], ["Ca", "3a", 0, 0, 0.2451], ["La", "3a", 0, 0, 0.4954], ["La", "3a", 0, 0, 0.7536]], "relaxed_in": "r²SCAN", "before_relaxation": {"source": "a calculated one from the Alexandria database", "space_group": "R3m", "cell": {"a": 3.872, "c": 38.816}, "sites": [["Sr", "3a", 0, 0, 0], ["Ca", "3a", 0, 0, 0.245], ["La", "3a", 0, 0, 0.4952], ["La", "3a", 0, 0, 0.7548]]}}, "values": {"formation_energy_eV_per_atom": 0.032, "energy_above_hull_meV_per_atom": 36, "cohesive_energy_eV_per_atom": 2.9, "band_gap_eV": 0.0, "states_at_fermi_level_per_eV_per_atom": 0.79, "unenhanced_sommerfeld_coefficient_mJ_per_K2_per_mol_of_atoms": 1.86, "density_g_per_cm3": 3.79, "volume_Å3_per_atom": 44.37, "magnetic_order": "ferromagnetic", "kind_of_order_is_decided_in_this_method": false, "net_moment_μB_per_formula_unit": 0.24, "dimensions_of_bonding": 3, "is_polar": true, "nearest_neighbours_Å": {"La–La": 3.73, "Ca–Ca": 3.96, "Sr–Sr": 3.96}, "neighbours": {"Sr": "6 Sr at 3.96 Å, 3 La at 4.10 Å and 3 Ca at 4.15 Å [cuboctahedron]", "Ca": "6 Ca at 3.96 Å, 3 La at 3.98 Å and 3 Sr at 4.15 Å [cuboctahedron]", "La1": "9 La (3 at 3.73 and 6 at 3.96 Å) and 3 Ca at 3.98 Å [cuboctahedron]", "La2": "9 La (3 at 3.73 and 6 at 3.96 Å) and 3 Sr at 4.10 Å [cuboctahedron]"}, "energy_above_that_mixture_meV_per_atom": 36}, "notes_on_the_results": {"notes": ["The formation energy is relative to fcc Sr (ferromagnetic in r²SCAN, unlike the real metal; the moments lower that metal by about 8 meV per Sr atom), fcc Ca and double hcp La.", "The magnetic order is undecided, since no order with opposed spins was tried."]}, "run_times": {"relaxation_and_ground_state": ["The learned potential PET-MAD, first guess at the structure, which DFT may not use (4 atoms): 12 s on 4 vCPUs (AMD EPYC).", "r²SCAN single point, 4 runs (4 atoms): from 8 s (196 k-points, light settings) to 57 s (196 k-points, spin-polarised, light settings) on 4 vCPUs (Intel Xeon), summing to 2.1 min.", "r²SCAN relaxation, 3 runs (4 atoms): from 24 s (1,568 k-points, 4 steps) to 99 s (1,352 k-points, spin-polarised, 4 steps) on 16 vCPUs (Intel Xeon), summing to 3.1 min.", "r²SCAN relaxation (4 atoms, 256 k-points, 6 steps): 34 s on 4 vCPUs (Intel Xeon).", "r²SCAN single point with band energies (4 atoms, 1,352 k-points, bands at 140 k-points, spin-polarised): 32 s on 16 vCPUs (AMD EPYC).", "Together these used 70 vCPU-minutes."]}}